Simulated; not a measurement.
{"formula": "MnInAlF6", "space_group": "P312", "property": "magnetic ordering temperature, exchange couplings and magnons", "method": {"name": "r²SCAN+U (U = 1.7 eV on Mn) fit to collinear orders' energies, with a classical Monte Carlo", "program": "The DFT code and UppASD 6.0.2", "known_error": "On oxides and fluorides with a U it was mostly too low, and came within a quarter of the measured ordering temperature for 7 of 9 in our first test but only 1 of 11 in a second, where it gave 0.1 to 2 times the measured one, and it was far too high for a ferromagnetic iodide."}, "notes": ["These values belong to the calculated collinear order, which may well not be the real one, and another order would have others.", "The couplings are from the energies of collinear orders, with the relaxed crystal held. 16 runs were made, in cells of up to 36 atoms. The k-meshes have 16 to 48 points.", "The model leaves out anisotropy, which can hold a collinear order against a small gain.", "The Curie–Weiss temperature is much rougher than an ordering temperature, and can have the wrong sign where couplings compete.", "A coupling's neighbours are the number of such pairs that an atom of its first site has, on average.", "With the same couplings, quantum spins S would have mean-field and Curie–Weiss temperatures (S + 1)/S times as large as these classical ones.", "With a U the couplings and magnons may still be too strong. Classical spins order too low, which can hide that in the temperature.", "The remaining notes are on the crystal's structure and ground state.", "In our tests on five chlorides and bromides, the gap in r²SCAN with a U was up to 1.5 eV too narrow. We have tested no fluoride, whose gap may be several eV too narrow.", "r²SCAN+U can choose the wrong magnetic order, or give one to a crystal that really has none."], "caution": "Some of these results are doubtful; see the notes after them.", "structure": {"cell": {"a": 5.339, "c": 5.838}, "sites": [["Mn", "1a", 0, 0, 0], ["In", "1d", "1/3", "2/3", 0.5], ["Al", "1e", "2/3", "1/3", 0], ["F", "6l", 0.3758, 0.065, 0.8232]], "relaxed_in": "r²SCAN+U (U = 1.7 eV on Mn)", "starting_structure": "a calculated one from the Alexandria database"}, "values": {"curie_temperature_K": null, "mean_field_temperature_K": null, "curie_weiss_temperature_K": 0.21, "model_keeps_the_order": false, "magnon_bandwidth_meV": null, "mean_spins_with_what_they_induce_μB": {"Mn": 5.0}, "chief_couplings": [{"pair": "Mn–Mn", "distance_Å": 5.34, "neighbours": 6, "J_meV": 0.01}, {"pair": "Mn–Mn", "distance_Å": 5.84, "neighbours": 2, "J_meV": -0.01}, {"pair": "Mn–Mn", "distance_Å": 7.91, "neighbours": 12, "J_meV": 0.0}]}, "ground_state": {"method": "r²SCAN+U", "program": "dft", "energy_above_hull_meV_per_atom": 50, "magnetic_order": "ferromagnetic", "kind_of_order_is_decided_in_this_method": false}, "notes_on_the_results": {"notes": ["They are fitted to E = −Σ J e·e over pairs of unit vectors, so a positive J favours parallel spins. There are 5 couplings, out to 9.2 Å, which take in those of longer bonds. Of the couplings, 1 is too small to tell from none, and taken as none. The fit misses the energies by 0.00 meV per spin, where those energies span 0.06 meV per spin.", "All of one atom's couplings add up to: Mn +0.05 meV.", "Cooled in UppASD, the model ends in another collinear order, 0.01 meV per spin below this order. That gain is 32.7% of the cooled state's energy. In that state the Mn–Mn pairs at 5.84 Å that are parallel in this order have a mean cosine of −1.00, and the Mn–Mn pairs at 7.91 Å that are parallel in this order have a mean cosine of −1.00.", "In a classical Monte Carlo (UppASD) the cooled state orders at 0.21 K, against 0.31 K in mean field. Since that state isn't the collinear order that was calculated, neither of its temperatures is given as a value.", "The remaining notes are on the crystal's structure and ground state.", "The magnetic order is undecided, since the lowest states are too close to rank with confidence.", "The gap depends on the order: in r²SCAN+U and on the same k-points, another state, with opposed spins and no net moment, has a gap that is 0.12 eV wider."]}, "run_times": {"this_property": ["r²SCAN+U single point, 6 runs (18 atoms, spin-polarised): from 13 s (48 k-points) to 30 s (36 k-points) on 4 vCPUs (AMD EPYC), summing to 1.9 min.", "r²SCAN+U single point, 10 runs (36 atoms, spin-polarised): from 15 s (18 k-points) to 24 s (20 k-points) on 16 vCPUs (AMD EPYC), summing to 3.2 min.", "UppASD, classical Heisenberg Monte Carlo temperature scan with the model's ground state (1 spin and 10 couplings per cell, supercells of some thousands of spins): 22 s on 16 vCPUs (Intel Xeon).", "Together these used 66 vCPU-minutes."]}}